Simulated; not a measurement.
{"series": "Core levels after adsorption of the hydrides of Si, P, S and Cl on hydroxylated monoclinic HfO₂(-111), with 2.3 terminal OH and 2.3 bridging OH per nm²", "what_changes": "the element", "about": "These values are gathered from the members' own records, and the series may have further members that aren't given here. A pair of members is compared in the methods that have both. The methods disagree on it if two put it in opposite orders, each by more than any stated margin, and it's otherwise too close to tell if one is within that margin. Signs are counted likewise. A percentage is null where the mean size is within the margin. Agreement between methods doesn't show that they're right.", "quantities": [{"quantity": "shift of the named atom's line from the free molecule's, in eV", "methods_and_checks": ["Plane-wave PAW DFT in VASP 6.6.1, as the difference of total energies with and without a core hole, corrected on a surface for the hole's periodic images. Each functional takes the same structure, which r²SCAN+rVV10 in our DFT code relaxed, mostly from a learned potential's proposal. Each element's binding energies are tied to one measured line, so the functionals' agreement on their size shows little, and it's their changes between members that test them. The runs have a frozen core, and on our test molecules r²SCAN's 2p shifts of Al, Si, P and S were on average 6 to 7% larger than all-electron PySCF's, by up to 0.6 eV, and some metals' were off by as large a share or more. A small shift whose initial- and final-state parts nearly cancel can be off by a larger one. A member with unlike atoms of an element gives the sort that its note names. Unless the quantity names an element, that atom can be of another element from one member to the next, as the one that binds comes first. Outside metals each face has its own zero, its vacuum level, so a change of binding energy between faces includes that of their potentials, and spectra wouldn't show it as it stands. Members can differ in their site and coverage, and their own records have the known errors."], "members": [{"member": "SiH4", "note": "2p3/2 of Si in SiH4, bonded to 4 H, and to O of the surface; counted from free SiH4's Si bonded to 4 H; its sort is unchecked against measurements", "r²SCAN": -1.13, "HSE06": -1.04, "PBEsol": -1.23}, {"member": "PH3", "note": "2p3/2 of P in PH3, bonded to 3 H, and to Hf of the surface; counted from free PH3's P bonded to 3 H; its sort is unchecked against measurements", "r²SCAN": -0.66, "HSE06": -0.61, "PBEsol": -0.75}, {"member": "H2S", "note": "2p3/2 of S in H2S, bonded to 2 H, and to Hf of the surface; counted from free H2S's S bonded to 2 H; its sort is unchecked against measurements", "r²SCAN": -1.8, "HSE06": -1.74, "PBEsol": -1.86}, {"member": "HCl", "note": "2p3/2 of Cl in HCl, bonded to H, and to Hf of the surface; counted from free HCl's Cl bonded to H; its sort is unchecked against measurements", "r²SCAN": -1.83, "HSE06": -1.8, "PBEsol": -1.94}], "agreement": {"margin": 0.1, "all methods": {"on_each_member's_sign": {"agree": 4, "disagree": 0}, "on_each_pair's_order": {"agree": 5, "disagree": 0, "too_close_to_tell": 1}}, "HSE06 against r²SCAN": {"on_each_member's_sign": {"agree": 4, "disagree": 0}, "on_each_pair's_order": {"agree": 5, "disagree": 0, "too_close_to_tell": 1}, "mean_difference": 0.0575, "mean_absolute_difference_as_percent_of_the_mean_size": 4.2, "mean_absolute_difference_in_changes_between_members_as_percent_of_their_mean_size": 4.5}, "PBEsol against r²SCAN": {"on_each_member's_sign": {"agree": 4, "disagree": 0}, "on_each_pair's_order": {"agree": 5, "disagree": 0, "too_close_to_tell": 1}, "mean_difference": -0.09, "mean_absolute_difference_as_percent_of_the_mean_size": 6.6, "mean_absolute_difference_in_changes_between_members_as_percent_of_their_mean_size": 3.8}}}, {"quantity": "shift from the substrate's own line, of a surface atom that the species has changed, in eV", "methods_and_checks": ["Plane-wave PAW DFT in VASP 6.6.1, as the difference of total energies with and without a core hole, corrected on a surface for the hole's periodic images. Each functional takes the same structure, which r²SCAN+rVV10 in our DFT code relaxed, mostly from a learned potential's proposal. Each element's binding energies are tied to one measured line, so the functionals' agreement on their size shows little, and it's their changes between members that test them. The runs have a frozen core, and on our test molecules r²SCAN's 2p shifts of Al, Si, P and S were on average 6 to 7% larger than all-electron PySCF's, by up to 0.6 eV, and some metals' were off by as large a share or more. A small shift whose initial- and final-state parts nearly cancel can be off by a larger one. A member with unlike atoms of an element gives the sort that its note names. Unless the quantity names an element, that atom can be of another element from one member to the next, as the one that binds comes first. Outside metals each face has its own zero, its vacuum level, so a change of binding energy between faces includes that of their potentials, and spectra wouldn't show it as it stands. Members can differ in their site and coverage, and their own records have the known errors."], "members": [{"member": "SiH4", "note": "1s of surface O bonded to 3 Hf, and to Si of the species; its sort is unchecked against measurements", "r²SCAN": 0.94, "HSE06": 0.94, "PBEsol": 0.86}, {"member": "PH3", "note": "4f7/2 of surface Hf bonded to 6 O, and to P of the species; its sort is unchecked against measurements", "r²SCAN": 0.09, "HSE06": 0.09, "PBEsol": 0.09}, {"member": "H2S", "note": "4f7/2 of surface Hf bonded to 6 O, and to S of the species; its sort is unchecked against measurements", "r²SCAN": 0.11, "HSE06": 0.12, "PBEsol": 0.1}, {"member": "HCl", "note": "4f7/2 of surface Hf bonded to 6 O, and to Cl of the species; its sort is unchecked against measurements", "r²SCAN": 0.22, "HSE06": 0.24, "PBEsol": 0.21}], "agreement": {"margin": 0.1, "all methods": {"on_each_member's_sign": {"agree": 2, "disagree": 0, "too_close_to_tell": 2}, "on_each_pair's_order": {"agree": 5, "disagree": 0, "too_close_to_tell": 1}}, "HSE06 against r²SCAN": {"on_each_member's_sign": {"agree": 3, "disagree": 0, "too_close_to_tell": 1}, "on_each_pair's_order": {"agree": 5, "disagree": 0, "too_close_to_tell": 1}, "mean_difference": 0.0075, "mean_absolute_difference_as_percent_of_the_mean_size": 2.2, "mean_absolute_difference_in_changes_between_members_as_percent_of_their_mean_size": 2.6}, "PBEsol against r²SCAN": {"on_each_member's_sign": {"agree": 2, "disagree": 0, "too_close_to_tell": 2}, "on_each_pair's_order": {"agree": 5, "disagree": 0, "too_close_to_tell": 1}, "mean_difference": -0.025, "mean_absolute_difference_as_percent_of_the_mean_size": 7.4, "mean_absolute_difference_in_changes_between_members_as_percent_of_their_mean_size": 9.0}}}]}